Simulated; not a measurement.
{"formula": "SrB6", "space_group": "Pm-3m", "property": "phonon-limited electrical resistivity", "method": {"name": "An attempt at harmonic phonons and their coupling to the electrons by linear response in r²SCAN, without spin–orbit coupling", "program": "dft", "known_error": "In our tests it gave 0.35 to 1.6 times the measured resistivities of 37 compounds, and typically 0.85 times."}, "caution": "The crystal's structure or ground state is in some doubt; see the notes after the results.", "values": {"resistivity_300K_microohm_cm": null}, "structure": {"cell": {"a": 4.189}, "sites": [["Sr", "1a", 0, 0, 0], ["B", "6f", 0.2035, 0.5, 0.5]], "relaxed_in": "r²SCAN", "starting_structure": "a measured one from the Crystallography Open Database"}, "ground_state": {"method": "r²SCAN", "program": "dft", "energy_above_hull_meV_per_atom": 0, "magnetic_order": "none"}, "notes_on_the_results": {"notes": ["No value is given. On its mesh of k-points, and without spin–orbit coupling, r²SCAN gives it a gap of about 0.2 eV, so the linear response wasn't started. The crystal may be a semiconductor, or a semimetal whose small pockets that mesh misses.", "The remaining notes are on the crystal's structure and ground state.", "The ground state's bands, in r²SCAN, touch or overlap only slightly, and that functional can close a real gap."]}, "run_times": {"this_property": ["r²SCAN single point, 2 runs (7 atoms): 5 s (500 k-points) and 6 s (128 k-points) on 4 vCPUs (AMD EPYC).", "r²SCAN relaxation (7 atoms, 500 k-points, 2 steps): 7 s on 4 vCPUs (AMD EPYC).", "Together these used 72 vCPU-seconds."]}}